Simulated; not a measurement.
{"property": "XPS core-level shifts at a defect", "host": "wurtzite GaN", "formula": "GaN", "space_group": "P6_3mc", "defect": "K on a site of Ga", "symbol": "K_Ga(-2)", "charge": -2, "series": ["Core-level shifts of the host's atoms around a guest on a site of Ga in wurtzite GaN"], "method": "Every value is calculated by DFT, and not measured, in the plane-wave PAW program VASP 6.6.1. The cell has 156 sites, on a lattice from r²SCAN in our DFT code, with one mean-value k-point, a cutoff of 410 eV, a finer grid for the density than usual and the PAW files Ga_d_GW, K_sv and N. The start is the lowest state of this charge in an earlier search of many sites, shapes and spins, in r²SCAN and HSE06. Its relaxation is in the meta-GGA r²SCAN, as a closed shell. That state's bonds, charges and core levels are used to choose at most three atoms, within 5.5 Å of the defect. On that structure, r²SCAN, the screened hybrid HSE06 and the GGA PBEsol give each one's binding energy as the difference of two total energies (ΔSCF), without and with a whole core hole. Its electron leaves the cell, the valence electrons relax, and the atoms and the other core electrons are held. The hole has no spin, and there is no spin–orbit coupling. Such an energy holds a constant of the PAW file, so only its shift is given, from a reference in the same supercell. Our own code aligns each cell with the perfect one by its far atoms' core levels, and takes out the potential of a charged defect's images, as Kumagai and Oba's point charges (Phys. Rev. B 89, 195205) in the crystal's calculated static permittivity. Bader charges are from critic2, with the smooth valence density summed in the whole density's basins, so they can differ from all-electron ones. The warm-ups start from neutral atoms' density, which in a charged cell draws a harmless warning from VASP's mixer (BRMIX).", "definitions": "A positive shift is to a higher binding energy. It's that between two peaks of one sample, with one Fermi level, in the limit of few defects. A defect that moves the Fermi level also moves all the peaks together, which isn't counted. A charged defect's own potential is counted, with no screening by free carriers or by a nearby defect of the other sign. The initial-state part is from the Kohn–Sham core level in the ground state, and the screening part is the rest, which is negative where the electrons screen the hole better than at the reference. The final state is the one that an SCF with a closed shell reached, and there are no satellites, widths or intensities. Few atoms lie beside a dilute defect, so a shift doesn't show that its peak could be seen. A small v is a vacancy.", "lab_check": "This method missed its lab check, whose mark was a mean miss of 25%. On 36 shifts of a host's atom with one or two known bonds changed, r²SCAN's mean miss was 0.63 eV, or 56% of the measured shifts' mean size (59% in HSE06 and 52% in PBEsol). Of the 34 that were measured at 0.3 eV or more, it gave 33 the right sign and 1 almost no shift, but it gave the smaller shift of Si–H in silicon the wrong sign. All are lines of O, C, Si, Ge or As, so no metal's line was checked, and none was measured at a lone defect in a bulk crystal. They are of the same bond at a surface, at an interface or in a film, where its strain, screening and charge differ. Our shift was too large in 13 of the 14 where our defect was charged (mostly O–H), and too small in 15 of the 22 where it was neutral. On 6 shifts between two forms of a guest, mostly in heavily doped or implanted samples, r²SCAN's mean miss was 2.55 eV (89%), with every sign right. Most of that miss is from two shifts in SiO₂ between forms of opposite charge, which it made about 2.5 times too large.", "known_error": "In our tests in r²SCAN, a cell about twice as large moved 35 shifts at 16 charged defects by a mean 0.02 eV (1.5% of their mean size) and at most 0.08, and 12 shifts at 6 neutral ones by a mean 0.04 eV (6%) and at most 0.15, at a deep defect in silicon. A cutoff of 600 eV with harder PAW files for the light elements moved 20 shifts by a mean 0.01 eV (0.7%). Like atoms' core levels in the perfect cells differ by up to 0.04 eV, and mostly by under 0.01, so a shift of under 0.1 eV means little. Searching 47 defects again, with three times the random moves, found a state that was over 0.1 eV lower at 5 of their 154 stable charges (3%), all in oxides.", "notes": ["K's own line isn't given, as this defect is the reference for K's other forms in this crystal."], "lines": [{"line": "N 1s", "atom": "N2", "which": "the N whose bonds the defect changes most, or one of several such, which is on or near a site of its own, 2.4 Å from the nearest part of the defect", "neighbours_in_r²SCAN": "3 Ga at 1.85 to 1.86 Å and 1 K at 2.41 Å", "Bader_charge_in_r²SCAN_e": -1.64, "against": "the line of N in the perfect crystal", "shift_eV": {"r²SCAN": -2.08, "HSE06": -2.13, "PBEsol": -2.01}, "agreement_between_methods": "The three methods agree on the sign. They span 0.12 eV, or 6% of their mean size.", "parts_in_r²SCAN_eV": {"initial_state": -2.2, "screening": 0.12}, "alignment_and_images_included_in_r²SCAN_eV": -0.64, "reference_sites_in_r²SCAN": [{"neighbours": "4 Ga at 1.95 Å", "Bader_charge_e": -1.61}]}, {"line": "Ga 2p", "atom": "Ga13", "which": "of the Ga at and around the defect, the one with the largest initial-state shift, which is on or near a site of its own, 3.2 Å from the nearest part of the defect", "neighbours_in_r²SCAN": "4 N at 1.86 to 1.98 Å", "Bader_charge_in_r²SCAN_e": 1.61, "against": "the line of Ga in the perfect crystal", "shift_eV": {"r²SCAN": -0.97, "HSE06": -0.98, "PBEsol": -0.94}, "agreement_between_methods": "The three methods agree on the sign. They span 0.04 eV, or 4% of their mean size.", "parts_in_r²SCAN_eV": {"initial_state": -0.94, "screening": -0.03}, "alignment_and_images_included_in_r²SCAN_eV": -0.63, "reference_sites_in_r²SCAN": [{"neighbours": "4 N at 1.95 Å", "Bader_charge_e": 1.61}]}], "structure_in_r²SCAN": {"shape": "One K lies on a 4-fold site of Ga, with 5 N at 2.41 to 3.22 Å.", "largest_force_eV_per_Å": 0.03, "triplet_above_the_closed_shell_at_this_structure_and_k_point_eV": 2.59, "nearest_and_most_shifted_atoms": {"columns": "atom, x, y and z (Å from the defect's middle), Bader charge (e), and initial-state shift (eV; Ga 2p and N 1s) from its own site in the perfect crystal, or for one of the defect's own atoms from its reference", "rows": ["K1 0.000 0.000 0.000 +0.71 –", "N2 1.969 1.122 -0.813 -1.64 -2.20", "N3 -0.003 -2.267 -0.812 -1.64 -2.19", "N4 -1.969 1.123 -0.814 -1.64 -2.19", "N5 -0.004 -0.010 2.427 -1.65 -2.05", "Ga6 1.606 0.916 2.630 +1.61 -0.84", "N7 0.001 -0.004 -3.215 -1.61 -0.55", "Ga8 -1.613 0.919 2.627 +1.61 -0.83", "Ga9 -0.006 -1.867 2.627 +1.61 -0.84", "Ga10 1.645 2.774 -0.035 +1.61 -0.91", "Ga11 -1.640 2.777 -0.039 +1.61 -0.90", "Ga12 1.590 -2.817 -0.037 +1.61 -0.90", "Ga13 1.637 0.938 -2.630 +1.61 -0.94", "Ga14 -1.601 -2.812 -0.043 +1.61 -0.90", "Ga15 -1.640 0.935 -2.632 +1.61 -0.94", "Ga16 3.239 0.018 -0.035 +1.61 -0.90", "Ga17 0.000 -1.894 -2.632 +1.61 -0.94"]}, "primitive_cell_Å": ["3.1839 0.0000 0.0000", "-1.5920 2.7574 0.0000", "0.0000 0.0000 5.1846"], "supercell_matrix": [[3, -1, 1], [-2, -3, 2], [1, -2, -2]], "nearest_image_Å": 12.6}, "run_times": ["r²SCAN relaxation in VASP, with core levels and a triplet's single point (156 atoms): 1,891 s on 16 vCPUs (AMD EPYC).", "r²SCAN relaxation of the perfect cell in VASP, with core levels (156 atoms): 701 s on 16 vCPUs (AMD EPYC).", "r²SCAN single point in VASP, and its Bader charges in critic2, 2 runs (156 atoms): 605 to 750 s each on 16 vCPUs (AMD EPYC, Intel Xeon).", "r²SCAN single points without a core hole and with each, in VASP, from a semilocal warm-up, 3 runs (156 atoms): 970 to 1,414 s each on 16 vCPUs (AMD EPYC).", "HSE06 single point without a core hole, in VASP, from a semilocal warm-up, 2 runs (156 atoms): 2,616 to 3,015 s each on 16 vCPUs (AMD EPYC, Intel Xeon).", "HSE06 single point with a core hole, in VASP, from a semilocal warm-up, 4 runs (156 atoms): 1,786 to 3,097 s each on 16 vCPUs (AMD EPYC, Intel Xeon).", "PBEsol single points without a core hole and with each, in VASP, from a semilocal warm-up, 3 runs (156 atoms): 486 to 920 s each on 16 vCPUs (AMD EPYC).", "PBEsol single point without a core hole, in VASP, from a semilocal warm-up (156 atoms): 181 s on 16 vCPUs (Intel Xeon)."]}